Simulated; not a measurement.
{"formula": "CdSnO3", "space_group": "R-3", "property": "elastic stiffness", "method": {"name": "r²SCAN, from the stresses under strains of about 1% with the atoms relaxed, at 0 K", "program": "dft", "known_error": "In our tests of r²SCAN on semiconductors and insulators without moments, the bulk modulus was typically 6% from the measured one (167 crystals), and the shear modulus 4%, mostly too high (57)."}, "notes": ["The constants are the independent ones, in Voigt's notation, with x along a and y in the plane of a and b.", "The first three moduli are a polycrystal's, as Hill's means of Reuss's and Voigt's bounds, and they give the sound speeds and the Debye temperature. The hydrostatic bulk modulus is a single crystal's, in the limit of zero pressure. The minimum conductivity is Cahill's estimate of what vibrations alone would carry in the same solid fully disordered, at high temperature, and isn't the crystal's.", "An elastically stable crystal can still have unstable vibrations.", "The values leave out spin–orbit coupling.", "The remaining notes are on the crystal's structure and ground state.", "The gap of an oxide of Zn, Cd, In or tetravalent Sn in r²SCAN is often half the real one."], "values": {"bulk_modulus_GPa": 152, "shear_modulus_GPa": 49.5, "young_modulus_GPa": 134, "poisson_ratio": 0.35, "elastically_stable": true, "elastic_constants_GPa": {"C11": 275, "C12": 145, "C13": 98.7, "C33": 185, "C44": 34.9, "C14": 9.6, "C15": 4.6}, "density_g_per_cm3": 7.13, "hydrostatic_bulk_modulus_GPa": 147, "bulk_modulus_bounds_GPa": [147, 158], "shear_modulus_bounds_GPa": [45.8, 53.1], "universal_anisotropy_index": 0.87, "bulk_over_shear_modulus": 3.08, "young_moduli_along_x_y_z_GPa": [177, 177, 138], "linear_compressibilities_along_x_y_z_per_TPa": [1.48, 1.48, 3.84], "longitudinal_sound_speed_km_per_s": 5.53, "transverse_sound_speed_km_per_s": 2.63, "mean_sound_speed_km_per_s": 2.96, "debye_temperature_K": 375, "minimum_lattice_thermal_conductivity_W_per_m_K": 1.1}, "measured": ["Measured on CdSnO3 (phase not stated): bulk modulus 185 GPa.", "Measured on CdSnO3 (perovskite type, Pnma): density 7.615 g/cm³ (X-ray cell volume).", "Measured on CdSnO3 (perovskite structure, Pnma): longitudinal speed of sound 6.33 km/s (polycrystal).", "Measured on CdSnO3 (perovskite structure, Pnma): transverse speed of sound 3.38 km/s (polycrystal)."], "structure": {"cell": {"a": 5.476, "c": 15.021}, "sites": [["Cd", "6c", 0, 0, 0.1343], ["Sn", "6c", 0, 0, 0.3458], ["O", "18f", 0.0202, 0.3847, 0.9235]], "relaxed_in": "r²SCAN", "starting_structure": "a calculated one from the Materials Project"}, "ground_state": {"method": "r²SCAN", "program": "dft", "energy_above_hull_meV_per_atom": 1, "magnetic_order": "none"}, "run_times": {"this_property": ["r²SCAN relaxation in a fixed cell for the elastic constants, 4 runs (10 atoms, 162 k-points, 4 steps): 8 to 54 s each on 16 vCPUs, summing to 88 s.", "r²SCAN relaxation in a fixed cell for the elastic constants (10 atoms, 162 k-points, 2 steps): 19 s on 4 vCPUs (Intel Xeon).", "Together these used 25 vCPU-minutes."]}}